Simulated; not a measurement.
{"formula": "SrMn(SeO3)2", "space_group": "P2_1/c", "property": "electric field gradients and quadrupole couplings", "method": {"name": "r²SCAN+U (U = 1.7 eV on Mn)", "program": "dft", "known_error": "In our tests on 74 crystals, none a known magnet or with a U, 83 quadrupole couplings lay typically 10% from the measured ones, but small ones can be far off, and in four salts with nearly degenerate d orbitals Fe's Mössbauer splittings were mostly 1.6 to 3 times too large."}, "notes": ["The gradients are for atoms at rest. Vzz is the tensor's principal value of largest size. A coupling is the size of eQVzz/h, for the isotope's tabulated quadrupole moment Q (Stone, IAEA, INDC(NDS)-0833, 2021). A site's number counts its element's sites in the structure's order.", "The gradients are those of the magnetic state, whose order, uneven filling of the orbitals or slight distortion can give a site a gradient or an asymmetry that the structure's symmetry forbids. Where it makes a site's atoms differ, the largest is given. An NQR line leaves out the hyperfine field of that order, which would split it.", "The remaining notes are on the crystal's structure and ground state.", "In our tests on oxides, the gap in r²SCAN with a U missed measured ones by 0.5 eV on average, and was about as often too wide as too narrow.", "r²SCAN+U can choose the wrong magnetic order, or give one to a crystal that really has none."], "structure": {"cell": {"a": 4.467, "b": 14.817, "c": 10.333, "beta": 111.58}, "sites": [["Sr", "4e", 0.2054, 0.1167, 0.4621], ["Mn", "4e", 0.0169, 0.1549, 0.7841], ["Se", "4e", 0.1414, 0.6981, 0.4288], ["Se", "4e", 0.4519, -0.0014, 0.2226], ["O", "4e", 0.0742, 0.5114, 0.7246], ["O", "4e", 0.0962, 0.2012, 0.243], ["O", "4e", 0.1273, 0.1998, 0.9893], ["O", "4e", 0.2318, 0.6885, 0.9391], ["O", "4e", 0.3452, 0.5328, 0.1108], ["O", "4e", 0.4608, 0.1157, 0.7623]], "relaxed_in": "r²SCAN+U (U = 1.7 eV on Mn)", "starting_structure": "a measured one from the Crystallography Open Database"}, "values": {"sites": {"Sr": {"Vzz_1e21_V_per_m2": 3.45, "asymmetry": 0.62, "isotope": "87Sr", "quadrupole_coupling_size_MHz": 25.5, "highest_NQR_line_MHz": 4.11}, "Mn": {"Vzz_1e21_V_per_m2": 3.42, "asymmetry": 0.28, "Vzz_axis": "at 82° to its shortest bond (to O)", "isotope": "55Mn", "quadrupole_coupling_size_MHz": 27.3, "highest_NQR_line_MHz": 8.07}, "Se1": {"Vzz_1e21_V_per_m2": -34.9, "asymmetry": 0.09}, "Se2": {"Vzz_1e21_V_per_m2": -35.7, "asymmetry": 0.07}, "O1": {"Vzz_1e21_V_per_m2": 13.3, "asymmetry": 0.26, "isotope": "17O", "quadrupole_coupling_size_MHz": 8.26, "highest_NQR_line_MHz": 2.44}, "O2": {"Vzz_1e21_V_per_m2": 13.3, "asymmetry": 0.19, "isotope": "17O", "quadrupole_coupling_size_MHz": 8.22, "highest_NQR_line_MHz": 2.45}, "O3": {"Vzz_1e21_V_per_m2": 13.1, "asymmetry": 0.12, "isotope": "17O", "quadrupole_coupling_size_MHz": 8.1, "highest_NQR_line_MHz": 2.42}, "O4": {"Vzz_1e21_V_per_m2": 13.6, "asymmetry": 0.15, "isotope": "17O", "quadrupole_coupling_size_MHz": 8.41, "highest_NQR_line_MHz": 2.51}, "O5": {"Vzz_1e21_V_per_m2": 13.6, "asymmetry": 0.1, "isotope": "17O", "quadrupole_coupling_size_MHz": 8.42, "highest_NQR_line_MHz": 2.52}, "O6": {"Vzz_1e21_V_per_m2": 13.1, "asymmetry": 0.23, "isotope": "17O", "quadrupole_coupling_size_MHz": 8.09, "highest_NQR_line_MHz": 2.4}}}, "ground_state": {"method": "r²SCAN+U", "program": "dft", "energy_above_hull_meV_per_atom": 0, "magnetic_order": "antiferromagnetic"}, "notes_on_the_results": {"notes": ["By Löwdin's projections, Mn's d orbitals hold 5.21 electrons, and dxy + dx²−y² − (dxz + dyz)/2 − dz² is +0.02, with z along the axis of Vzz. These counts move charge from anions to cations, so they compare only between sites with like neighbours, and to about 0.03 electron. A positive imbalance makes Vzz more positive, but uneven p orbitals, which aren't counted, often outweigh it."]}, "run_times": {"this_property": ["r²SCAN+U single point with electric field gradients (80 atoms, 40 k-points, spin-polarised): 5.2 min on 16 vCPUs (AMD EPYC).", "r²SCAN+U single point (80 atoms, 40 k-points, spin-polarised): 10 min on 16 vCPUs (AMD EPYC).", "Together these used 4.1 vCPU-hours."]}}